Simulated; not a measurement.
{"formula": "BaGaSnH", "space_group": "P3m1", "property": "point defect", "of": {"defect": "H vacancy"}, "method": {"name": "r²SCAN supercell at one k-point, searched from several starting structures in PBEsol, corrected for its size, and set against HSE06's band edges", "program": "VASP 6.6.1, with our DFT code for the band edges and the permittivity, and pydefect 0.10.1 for the correction", "known_error": "Seven anion vacancies' levels were 0.6 eV from measured ones on average; formation energies were 0.5 eV off for Schottky and Frenkel pairs, nearly all in halides, and a like calculation of neutral oxygen vacancies was 0.8 eV off."}, "notes": ["The remaining notes are on the crystal's structure and ground state.", "With spin–orbit coupling a gap in r²SCAN is usually too narrow, so it needn't be nearer the real one than the gap without."], "caution": "Some of these results are doubtful; see the notes after them.", "structure": {"cell": {"a": 4.561, "c": 5.387}, "sites": [["Ba", "1a", 0, 0, 0], ["Ga", "1b", "1/3", "2/3", 0.4172], ["Sn", "1c", "2/3", "1/3", 0.5419], ["H", "1b", "1/3", "2/3", 0.0985]], "relaxed_in": "r²SCAN", "starting_structure": "a calculated one from the Materials Project"}, "values": {"host_band_gap_eV": 0.82, "stable_charges": [1, 0, -1], "transition_levels": [{"charges": "+1/0", "above_valence_band_eV": 0.36, "below_conduction_band_eV": 0.46}, {"charges": "0/-1", "above_valence_band_eV": 0.58, "below_conduction_band_eV": 0.24}], "formation_energy_with_fermi_level_at_valence_band_top_eV": {"+1": -0.15, "0": 0.21, "-1": 0.79}, "formation_energy_with_fermi_level_in_mid_gap_eV": 0.21, "growth_for_these_energies": {"chemical_potentials_from_elements_at_0_K_eV": {"H": -0.47}, "in_equilibrium_with": ["solid BaGaSn (structure by analogy)"]}, "unpaired_electrons": {"+1": 0, "0": 1, "-1": 0}, "capture_of_a_carrier": {"charge_before": 1, "captures": "electron", "zero_phonon_line_eV": 0.46, "relaxation_energy_eV": 0.25, "mean_phonon_energy_meV": 22, "huang_rhys_factor": 11.1, "classical_barrier_to_nonradiative_capture_eV": 0.04, "emission_peak_if_radiative_eV": null, "emission_width_at_300_K_eV": null}}, "ground_state": {"method": "r²SCAN", "program": "our DFT code", "energy_above_hull_meV_per_atom": 0, "magnetic_order": "none"}, "notes_on_the_results": {"notes": ["Charges from +1 to −1 were calculated, in a supercell of 48 atoms whose images lie 10.6 Å apart. There, at one mean-value k-point, away from Γ, VASP relaxed five defect structures with PBEsol, and then, with r²SCAN, the best at each charge that the defect held. A relaxation stops, often at its first step in the second functional, once it is predicted to gain under 4 meV more in the first or 8 meV in the second, and that gain is counted. One that runs out of steps may have up to 50 meV left. The size correction (after Kumagai and Oba) uses a static permittivity of 16 to 22 by axis. Across a direct gap of only 0.55 eV that permittivity may be too large, and so the correction too small.", "Aligned by the mean electrostatic potential, HSE06's valence-band top lies 0.12 eV below r²SCAN's, and its conduction-band bottom 0.20 eV above r²SCAN's, whose gap is 0.50 eV with the supercell's settings. These values leave out spin–orbit coupling, which narrows the ground state's gap by 0.13 eV. Unless it is said below, a deep level stays put while those edges move, so its depth changes by that edge's shift.", "At a charge of +1, its nearest Ga (at first 1.72 Å away) moves about 0.2 Å outwards. At a charge of 0, with one unpaired electron, its nearest Ga (at first 1.72 Å away) moves about 0.1 Å inwards. At a charge of −1, its nearest Ga (at first 1.72 Å away) moves about 0.4 Å inwards.", "By these energies the crystal can't form from H₂ at 1000 K and 1 bar (−0.71 eV for H), so the growth that needs the least of that gas is taken, whether or not it is the best.", "At a charge of +1 the defect can capture an electron from the conduction-band bottom, which frees 0.46 eV. The atoms then move, by 3.3 amu^½ Å in mass-weighted distance, and give 0.25 eV to phonons, so the emission peaks at 0.21 eV. Of that relaxation, 0.03 eV is the correction for the cell's size, mostly for the ions' polarisation beyond it. The motion and its forces are only those within the cell. By the forces that set off that motion, the phonons' mean energy is 22 meV, and so the Huang–Rhys factor is 11. That makes the band 0.18 eV wide at half its height in the cold, and 0.28 eV at 300 K. The two states' parabolas cross 0.04 eV up, which is the classical barrier to capture without light. Any error in HSE06's gap passes into these energies. Stiff modes rule the phonons' mean energy, so the Huang–Rhys factor is a lower bound. By these energies so much of what the capture frees goes to phonons that it would hardly give light, so its peak and width are only for information. In our tests in GaN, this method's emission peaks were 0.15 to 0.9 eV too low.", "With the Fermi level less than 0.15 eV above the valence-band top, or less than 0.03 eV below the conduction-band bottom, its energy is below zero, so it would form until it had pushed the Fermi level back.", "The charge 0 is stable by only 0.11 eV, which is within this method's error, so it may not be stable at all.", "The remaining notes are on the crystal's structure and ground state.", "At its size, the gap in r²SCAN is typically 20 to 40% too narrow, by our tests, and can be under half the real one."]}, "run_times": {"this_property": ["Our DFT code, r²SCAN single point (4 atoms, 5×5×5 k-mesh): 6 s on 4 vCPUs (Intel Xeon).", "Our DFT code, HSE06 single point (4 atoms, 144 k-points): 18 s on 16 vCPUs (Intel Xeon).", "Our DFT code, r²SCAN single point with band energies (4 atoms, 243 k-points, bands at 4 k-points): 8 s on 4 vCPUs (Intel Xeon).", "Our DFT code, r²SCAN DFPT Γ-point phonons, permittivity and Born charges with their ground state (4 atoms, 448 k-points, 1,183-point k-mesh for the density and further k-points of its own for the field's response): 34 s on 16 vCPUs (AMD EPYC).", "pydefect, finite-size charge corrections, 5 runs: 2 s each on 4 vCPUs (AMD EPYC), summing to 10 s.", "Its runs, timed or not, include those on the perfect crystal, and any on an element, but not those behind its hull of competing phases."]}}